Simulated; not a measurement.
{"formula": "Y3RuGa3Sn2", "space_group": "P-62m", "property": "optical response and colour of a metal", "method": {"name": "r²SCAN", "program": "dft", "known_error": "In our tests on 21 metals, its reflectance near 633 nm missed the measured one by 4 percentage points in the median, but by 19 to 28 in copper, TiN and AuAl₂, and in an earlier test by 38 in VN."}, "notes": ["The spectrum is that of independent particles, without local fields or spin–orbit coupling. The free electrons' damping isn't calculated, but taken as 0.1 eV. The transitions between bands are smeared by 0.1 eV, and their lifetimes, which would smooth peaks and dips, are left out.", "A reflectance is a flat surface's at normal incidence, and the colour is that of its mirror reflection in daylight. They and ε are means over polarisations. The film is free-standing and has that mean ε, and the sunlight is AM1.5G. The sphere is far smaller than the wavelength, and a value for a range is a mean over photon energy. The dip is the lowest clear local minimum from 390 to 750 nm, and its place is only rough.", "The lowest plasmon is taken as the first energy at which ε₁ rises through zero with an ε₂ under 2, or under 5 if that zero is sharp. The strongest peak of energy loss can lie far higher. Over 8 eV ε₁ often grazes zero, so the plasmon can be many eV wide, and another zero could have counted. Its energy hasn't been tested against measurement."], "structure": {"cell": {"a": 7.244, "c": 4.345}, "sites": [["Y", "3f", 0.3889, 0, 0], ["Ru", "1a", 0, 0, 0], ["Ga", "3g", 0.7829, 0, 0.5], ["Sn", "2d", "1/3", "2/3", 0.5]], "relaxed_in": "r²SCAN", "starting_structure": "a calculated one from the Alexandria database"}, "values": {"unscreened_plasma_energy_of_free_electrons_eV": 1.92, "least_unscreened_plasma_energy_over_polarisations_eV": 1.6, "polarisation_of_plasmon_and_onset": "across c", "lowest_plasmon_eV": 14.16, "interband_onset_eV": null, "reflectance_percent": {"450 nm": 55, "550 nm": 49, "633 nm": 46, "650 nm": 46}, "permittivity_at_633_nm": {"ε1": 11, "ε2": 17}, "dip_in_reflectance": {"wavelength_nm": 630, "reflectance_percent": 46}, "interband_ε2": {"0.5 eV": 21, "0.75 eV": 20, "1 eV": 24, "1.25 eV": 21, "1.5 eV": 28, "2 eV": 17, "3 eV": 19, "5 eV": 8.6}, "colour_CIELAB": {"L*": 76, "a*": -1, "b*": -6, "C*": 6}, "sunlight_absorbed_by_an_opaque_piece_percent": 48, "daylight_through_a_10_nm_film_percent": 21, "width_of_hyperbolic_range_eV": 0.0, "absorption_of_a_small_sphere_in_water_um2_per_um3": {"400 to 700 nm": 9.7, "700 to 1350 nm": 3.6}, "mean_interband_ε2_from_800_to_2500_nm": 22}, "ground_state": {"method": "r²SCAN", "program": "dft", "energy_above_hull_meV_per_atom": 36, "magnetic_order": "none"}, "notes_on_the_results": {"notes": ["The free electrons' plasma energy is 1.92 eV (2.1 across c and 1.6 along c). The plasmon is given for light polarised across c, where the crystal conducts best. That polarisation's ε₁ first rises through zero at 0.33 eV, but with an ε₂ of 36 that is too damped to count as a plasmon. The lowest zero that is sharp, or has little loss, is the plasmon at 14.16 eV.", "Up to 8 eV, the mean ε₂ of the transitions between bands has local peaks of 29 at 1.6 eV and 28 at 2.5 eV. For light polarised across c, the ε₂ of the transitions between bands is already over 1 at 0.3 eV, the lowest energy that is looked at, so no onset is given. A clear window, in which it stays under 1 just above the plasmon, is looked for only where the plasmon lies under 5 eV.", "The absorption of a small sphere of it in water has no strong, clear peak between 0.5 and 5 eV, but rises to 64 μm² per μm³ by 5 eV. The sphere's plasmon needs ε₁ near −3.5 and a small ε₂.", "From 2.70 eV to 3.00 eV, ε₁ is negative for one polarisation and positive for another, and that is the widest of several such stretches. But to count as hyperbolic it has to be larger in size than ε₂ in both, and no such range is 0.05 eV wide. Within that stretch it comes nearest at 2.84 eV, where ε is −1.1 + 23i across c and 4.4 + 22i along c."]}, "run_times": {"this_property": ["r²SCAN single point with independent-particle optics (9 atoms, 360 k-points, 137 bands, k·p interpolation between the k-points): 99 s on 4 vCPUs (AMD EPYC)."]}}